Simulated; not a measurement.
{"material": "amorphous Hf₅₀Ti₂₂Zr₁₈Si₁₀ oxide", "family": "amorphous high-κ oxides", "design": {"base": "Hf", "second": "Zr", "second_percent": 18, "third": "Si", "third_percent": 10, "fourth": "Ti", "fourth_percent": 22, "nitrogen": 0}, "nominal_atomic_percent": {"Hf": 16.67, "O": 66.67, "Si": 3.33, "Ti": 7.33, "Zr": 6.0}, "method": "One cell of this glass, which learned potentials quenched from the melt and DFT then relaxed. One cell's values scatter about the glass's. Springs kept the hot anions from pairing. So fast a quench leaves more disorder than a real glass has, and the composition may really crystallise or unmix. VASP then calculated the cells in r²SCAN+rVV10 at one k-point, without spin. A cell counts as relaxed if no force is over 0.15 eV/Å. A learned potential proposes how the ions follow a strain or a field, and directions in which it slides are pinned. That can leave one cell's modulus a fifth too high. The moduli are Voigt's averages, an upper bound. Neighbours are counted within 1.32 times the cation's usual distance to its three nearest anions, and their means are over the cations. The mean bond length averages each kind of bond's median. The formation energy is from the elements' crystals and molecules, whose runs had their own cutoff and k-meshes, with no correction. The electrons' responses are plain r²SCAN's. The spectrum is of independent electrons on a finer mesh, with the empty bands raised by HSE06's shift. Tauc's line is fitted where α is 30,000 to 200,000 per cm, and no gap is given where it ends well below the cells' lowest transitions. The index is at 633 nm, from ε∞ in a finite field, with that spectrum's dispersion.", "check_against_measurements": {"summary": "Against measurements on dense films and bulk glasses of oxides and oxynitrides, this method's mean error, and its root-mean-square error in a change, were: density 1% low and 5% (45 cases); Young's modulus 18% low and 21% (29 cases); index 1% high and 3% (34 cases); dielectric constant κ 3% low and 37% (76 cases); Tauc gap 13% low and 23% (31 cases, and 1 with no value). Over amorphous materials of all sorts, they were 1% high and 2% for 50 bond lengths, and 1% high and 13% for 53 coordination numbers. No formation energy or thermal conductivity was compared.", "properties": {"density": {"bar": "met", "least_change_taken_as_resolved": "12%"}, "Young's modulus": {"bar": "missed, with an error in a change of 21% (23% among films), against a bar of 11% and 64% for predicting no change", "least_change_taken_as_resolved": "26%"}, "refractive index": {"bar": "missed, with an error in a change of 4.1% among films, against a bar of 3.5% and 19% for predicting no change", "least_change_taken_as_resolved": "7%"}, "dielectric constant κ": {"bar": "missed, with an error in a change of 37% (45% among films), against a bar of 15% and 90% for predicting no change", "least_change_taken_as_resolved": "57%"}, "Tauc gap": {"bar": "missed, with an error in a change of 23%, against a bar of 9% and 39% for predicting no change", "least_change_taken_as_resolved": "26%"}, "mean bond length": {"bar": "missed, with an error in a change of 2.7% among films, against a bar of 2% and 22% for predicting no change", "least_change_taken_as_resolved": "4%"}, "mean coordination number": {"bar": "missed, with an error in a change of 13% (15% among films), against a bar of 10% and 69% for predicting no change", "least_change_taken_as_resolved": "17%"}}}, "atoms_in_the_cell": {"Hf": 17, "O": 66, "Si": 3, "Ti": 7, "Zr": 6}, "density_g_per_cm3": 7.164, "youngs_modulus_gpa": 145.68, "mean_coordination": 6.061, "mean_bond_length_angstrom": 2.051, "formation_energy_ev_per_atom": -3.555, "static_dielectric_constant": 21.158, "refractive_index": 2.151, "tauc_gap_ev": 4.302, "bulk_modulus_gpa": 128.636, "shear_modulus_gpa": 55.55, "electronic_dielectric_constant": 4.462, "hse06_gap_between_levels_at_gamma_ev": 4.468, "failures": [], "structure_from_the_learned_potential": {"cubic_cell_side_angstrom": 10.568, "positions_angstrom": {"Hf": [[7.295, 0.241, 7.441], [1.931, 3.897, 2.785], [10.117, 5.998, 0.679], [6.784, 2.483, 4.684], [4.279, 2.002, 7.639], [8.274, 8.146, 5.863], [4.573, 8.728, 6.41], [9.349, 3.222, 7.407], [9.419, 4.972, 3.865], [6.731, 4.926, 1.939], [1.85, 7.258, 2.885], [2.595, 9.96, 8.739], [8.983, 8.624, 2.926], [6.641, 3.214, 9.718], [4.129, 2.21, 1.243], [9.93, 1.084, 4.24], [3.583, 5.268, 5.396]], "O": [[0.323, 4.107, 0.37], [7.501, 4.303, 3.753], [10.199, 0.808, 2.121], [5.478, 4.613, 5.47], [10.185, 7.42, 6.795], [5.925, 3.165, 1.488], [7.59, 10.46, 9.462], [10.472, 2.291, 5.768], [4.408, 2.83, 9.748], [4.341, 7.168, 5.029], [2.731, 8.541, 7.19], [9.098, 6.957, 4.159], [4.391, 10.518, 7.526], [9.817, 6.63, 9.407], [9.445, 9.722, 4.603], [0.539, 10.114, 8.393], [6.112, 4.759, 8.048], [10.527, 3.224, 3.172], [5.805, 1.234, 3.323], [6.554, 9.149, 6.524], [8.773, 4.69, 1.603], [10.554, 1.648, 10.153], [3.387, 8.417, 2.282], [7.135, 8.475, 4.007], [4.017, 6.588, 10.117], [5.097, 1.91, 5.665], [1.968, 2.195, 1.184], [0.457, 8.725, 2.383], [4.373, 9.684, 4.644], [2.533, 1.459, 8.752], [8.806, 9.244, 7.546], [2.223, 5.145, 9.282], [1.241, 7.274, 4.756], [8.246, 1.897, 3.139], [2.02, 3.904, 4.854], [2.641, 1.39, 6.126], [8.593, 7.36, 1.314], [1.668, 6.573, 0.862], [1.978, 5.983, 6.752], [2.313, 10.052, 0.207], [7.768, 3.818, 6.23], [5.576, 6.222, 2.701], [1.498, 0.7, 3.898], [2.975, 5.588, 3.413], [5.786, 8.632, 1.332], [9.588, 9.147, 10.163], [7.886, 1.158, 5.625], [3.631, 2.826, 3.169], [4.291, 9.165, 9.672], [4.541, 6.821, 7.603], [10.291, 5.074, 5.706], [7.888, 10.038, 1.813], [0.714, 3.386, 7.975], [9.015, 1.346, 7.902], [7.891, 2.085, 0.462], [3.125, 4.364, 1.01], [1.544, 7.909, 9.13], [6.3, 1.948, 8.126], [8.437, 3.792, 9.034], [3.532, 0.416, 2.233], [0.391, 5.68, 2.696], [3.324, 3.731, 7.005], [6.381, 5.156, 10.492], [7.33, 6.451, 6.363], [6.81, 7.569, 9.226], [5.437, 0.657, 0.705]], "Si": [[0.59, 6.448, 5.957], [6.666, 5.006, 6.518], [2.817, 5.685, 0.139]], "Ti": [[2.748, 6.871, 8.228], [10.271, 8.199, 8.609], [1.68, 2.875, 6.338], [6.958, 1.073, 1.874], [9.699, 0.292, 9.279], [4.249, 9.591, 0.811], [5.656, 6.278, 9.151]], "Zr": [[7.515, 8.83, 0.054], [9.685, 2.629, 1.261], [1.462, 0.013, 1.947], [3.701, 1.003, 4.32], [1.752, 3.078, 9.748], [5.281, 8.046, 3.333]]}}, "structure_relaxed_by_dft": {"cubic_cell_side_angstrom": 10.544, "positions_angstrom": {"Hf": [[7.29, 0.271, 7.417], [1.897, 3.863, 2.781], [10.112, 5.977, 0.676], [6.784, 2.463, 4.667], [4.273, 2.015, 7.614], [8.25, 8.127, 5.842], [4.574, 8.701, 6.41], [9.348, 3.272, 7.386], [9.39, 4.945, 3.866], [6.721, 4.919, 1.936], [1.862, 7.212, 2.887], [2.588, 9.958, 8.69], [8.97, 8.607, 2.915], [6.631, 3.199, 9.7], [4.117, 2.205, 1.261], [9.911, 1.081, 4.245], [3.548, 5.265, 5.359]], "O": [[0.329, 4.09, 0.404], [7.475, 4.268, 3.744], [10.176, 0.774, 2.119], [5.445, 4.617, 5.434], [10.143, 7.407, 6.77], [5.919, 3.15, 1.475], [7.568, 10.435, 9.424], [10.448, 2.283, 5.778], [4.363, 2.812, 9.739], [4.302, 7.161, 5.007], [2.716, 8.527, 7.151], [9.066, 6.926, 4.139], [4.356, 10.502, 7.501], [9.818, 6.628, 9.384], [9.44, 9.681, 4.592], [0.536, 10.103, 8.337], [6.063, 4.719, 8.026], [10.477, 3.185, 3.192], [5.768, 1.253, 3.296], [6.549, 9.145, 6.512], [8.758, 4.693, 1.628], [0.007, 1.653, 10.128], [3.361, 8.416, 2.265], [7.126, 8.472, 4.001], [4.053, 6.561, 10.145], [5.123, 1.884, 5.671], [1.952, 2.188, 1.219], [0.463, 8.674, 2.377], [4.401, 9.663, 4.641], [2.504, 1.478, 8.684], [8.794, 9.235, 7.532], [2.238, 5.142, 9.27], [1.231, 7.188, 4.749], [8.223, 1.877, 3.111], [1.949, 3.938, 4.853], [2.647, 1.408, 6.092], [8.583, 7.35, 1.296], [1.674, 6.556, 0.864], [1.955, 5.963, 6.763], [2.335, 10.103, 0.177], [7.72, 3.78, 6.221], [5.588, 6.229, 2.707], [1.49, 0.692, 3.897], [2.989, 5.551, 3.366], [5.764, 8.617, 1.316], [9.573, 9.149, 10.128], [7.913, 1.142, 5.589], [3.607, 2.822, 3.196], [4.271, 9.105, 9.614], [4.521, 6.811, 7.595], [10.211, 5.034, 5.751], [7.86, 10.009, 1.805], [0.726, 3.414, 7.968], [8.995, 1.383, 7.89], [7.876, 2.066, 0.445], [3.104, 4.325, 1.009], [1.552, 7.924, 9.12], [6.282, 1.939, 8.126], [8.417, 3.797, 9.021], [3.534, 0.409, 2.235], [0.399, 5.639, 2.697], [3.333, 3.74, 6.968], [6.383, 5.138, 10.469], [7.303, 6.428, 6.362], [6.797, 7.548, 9.2], [5.428, 0.651, 0.678]], "Si": [[0.567, 6.402, 5.969], [6.627, 4.982, 6.495], [2.834, 5.668, 0.155]], "Ti": [[2.73, 6.874, 8.215], [10.234, 8.212, 8.572], [1.673, 2.882, 6.333], [6.933, 1.071, 1.86], [9.691, 0.321, 9.238], [4.238, 9.571, 0.772], [5.648, 6.249, 9.13]], "Zr": [[7.506, 8.81, 0.048], [9.66, 2.604, 1.267], [1.467, 10.519, 1.954], [3.703, 0.994, 4.308], [1.774, 3.076, 9.741], [5.267, 8.061, 3.318]]}}, "run_times": ["melt and quench on the learned potential PET-MAD-S 1.6 (with VASP's single points, to correct its pressure), 6 runs (99 to 102 atoms): 3,058 to 5,900 s each on 4 vCPUs (Intel Xeon).", "r²SCAN+rVV10 relaxation in VASP, 6 runs (99 to 102 atoms): 454 to 7,724 s each on 16 vCPUs (AMD EPYC).", "r²SCAN response to a field in VASP, 4 runs (99 to 102 atoms): 1,240 to 2,937 s each on 16 vCPUs (AMD EPYC, Intel Xeon).", "r²SCAN+rVV10 force constants in VASP, 4 runs (99 to 102 atoms): 754 to 1,431 s each on 16 vCPUs (AMD EPYC, Intel Xeon).", "r²SCAN+rVV10 elastic constants in VASP, 6 runs (99 to 102 atoms): 1,137 to 3,306 s each on 16 vCPUs (AMD EPYC, Intel Xeon).", "HSE06 levels in VASP, 4 runs (99 to 102 atoms): 237 to 288 s each on 16 vCPUs (AMD EPYC, Intel Xeon).", "r²SCAN optical spectrum in VASP, 4 runs (99 to 102 atoms): 855 to 1,489 s each on 16 vCPUs (AMD EPYC)."]}